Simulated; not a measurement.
{"formula": "Ba2SnTeSe5", "space_group": "Cmc2_1", "property": "orbital make-up of the electronic states", "method": {"name": "r²SCAN+rVV10, with Löwdin's projections of the states", "program": "our DFT code", "known_error": "In our tests on 61 crystals, our DFT code and VASP agreed within 0.05 eV on a centre and 1 point on a share nine times in ten, but another choice of orbitals often changes a share by 10 to 60% of itself, and typically moves a centre by 0.1 eV, or by 0.3 for an early metal's d and 0.7 for a metal's p."}, "notes": ["Our DFT code projects the states on free atoms' orbitals, made orthogonal by Löwdin's method, and our own script averages over energy, so counts and shares are approximate.", "A shell's centre is the mean energy of the middle 80% of its filled states, over all its element's atoms, and its marks are the means around their 10% and 90% points. Its count includes its share of the bonds, so a formally empty shell has one too.", "Energies are from the Fermi level, and states are counted down to −17 eV. A shell may have gaps between its marks, so its centre is a mean and needn't be a level. Weight in a distant band can pull a mark far out, and the centre too.", "Densities of states are of both spins, and are converged to about 5%, except beside narrow peaks and in dips. Those at the Fermi level are averaged over about 0.1 eV, so beside a steep edge they take in its tail.", "The rest of the states lies in shells that aren't named, such as most elements' outer s, or in no orbital, as between the atoms. Most metals' empty p shells aren't projected on, so their neighbours' counts and shares take in part of that weight.", "The empty d shell of Ba is projected on for the shares, and not for the counts.", "The d shell of Ba is wide enough to take in part of the neighbours' states, so its weight at the Fermi level can be too high.", "These states are calculated without spin–orbit coupling, which would split Ba 5p, Se 4p, Sn 5p and Te 5p."], "caution": "The crystal's structure or ground state is in some doubt; see the notes after the results.", "structure": {"cell": {"a": 4.782, "b": 18.131, "c": 12.909}, "sites": [["Ba", "4a", 0, 0.1084, 0], ["Ba", "4a", 0, 0.1337, 0.366], ["Sn", "4a", 0, 0.4404, 0.2591], ["Te", "4a", 0, 0.2158, 0.6445], ["Se", "4a", 0, 0.0329, 0.6758], ["Se", "4a", 0, 0.29, 0.0486], ["Se", "4a", 0, 0.3158, 0.3538], ["Se", "4a", 0, 0.3552, 0.6806], ["Se", "4a", 0, 0.4837, 0.9283]], "relaxed_in": "r²SCAN+rVV10", "starting_structure": "a calculated one from the Alexandria database"}, "values": {"filled_shells": {"Ba 5p": {"electrons_per_atom": 6.0, "centre_eV": -13.33, "lower_mark_eV": -14.0, "upper_mark_eV": -12.5}, "Sn 5s": {"electrons_per_atom": 1.4, "centre_eV": -7.61, "lower_mark_eV": -13.4, "upper_mark_eV": -2.4}, "Sn 5p": {"electrons_per_atom": 2.1, "centre_eV": null, "lower_mark_eV": null, "upper_mark_eV": -1.7}, "Te 5s": {"electrons_per_atom": 1.9, "centre_eV": -11.85, "lower_mark_eV": -14.9, "upper_mark_eV": -5.7}, "Te 5p": {"electrons_per_atom": 3.6, "centre_eV": null, "lower_mark_eV": null, "upper_mark_eV": -0.8}, "Se 4p": {"electrons_per_atom": 4.8, "centre_eV": -2.65, "lower_mark_eV": -5.3, "upper_mark_eV": -1.4}}, "states_at_the_fermi_level_per_eV_per_atom": 0.12, "mean_states_per_eV_per_atom_in_ranges_from_the_fermi_level": {"−1.5 to 0 eV": 0.34, "−0.3 to 0 eV": 0.15, "0 to 0.3 eV": 0.12, "0 to 1.5 eV": 0.18}, "shares_at_the_fermi_level_percent": {"Se 4p": 41, "Te 5p": 22, "Sn 5s": 12, "Sn 5p": 11, "Ba 5d": 5, "Te 5s": 1, "the rest": 8}, "states_at_the_fermi_level_per_eV_per_atom_of_its_element": {"Ba 5d": 0.029, "Sn 5s": 0.13, "Sn 5p": 0.12, "Te 5s": 0.008, "Te 5p": 0.24, "Se 4p": 0.09}}, "ground_state": {"method": "r²SCAN+rVV10", "program": "our DFT code", "energy_above_hull_meV_per_atom": 72, "magnetic_order": "none"}, "notes_on_the_results": {"notes": ["Part of Sn 5p lies far down, among the s bands, which pull its lower mark down to −13.2 eV, and can pull its centre too, which comes out at −5.25 eV, so neither is given as a value.", "Part of Te 5p lies far down, among the s bands, which pull its lower mark down to −8.7 eV, and can pull its centre too, which comes out at −4.05 eV, so neither is given as a value.", "Within 1.5 eV of the Fermi level the density of states, per eV and atom and averaged over about 0.1 eV, is highest (1.17) at the lower end of that range. Within 1.5 eV of the Fermi level it is lowest (0.10) at +0.55 eV.", "The remaining notes are on the crystal's structure and ground state.", "The crystal's relaxation moved far from the starting structure."]}, "run_times": {"this_property": ["Our DFT code, r²SCAN+rVV10 single point with density of states, 2 runs (18 atoms, 192 k-points, 980-point k-mesh for the density of states): 4.0 to 4.3 min each on 16 vCPUs (AMD EPYC).", "Of these, the runs added for the analysis of the shells (methods run: r²SCAN+rVV10) used 63 vCPU-minutes.", "Of these, the runs added for the analysis of the Fermi level (methods run: r²SCAN+rVV10) used 70 vCPU-minutes.", "A calculation may also rest on runs that weren't added for it."]}}